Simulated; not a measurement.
{"formula": "La4RhIn3", "space_group": "P4/mmm", "property": "relaxed structure and formation energy", "method": {"name": "r²SCAN", "program": "dft", "known_error": "On alloys and other crystals with few anions or none in our tests, it missed measured formation enthalpies by 0.05 eV per atom and volumes by 1.5% on average. Its competing phases and elements may have used any of our builds. Put on one zero, their energies agreed within 0.13 meV per atom in nine of ten, but about one magnetic run in fifty ended in another state."}, "notes": ["A learned potential took the relaxation's first steps, and DFT finished it. No distortion of lower symmetry was looked for, except any that an order of spins or orbitals brings, so the crystal may be unstable against one.", "The hull is built from a list of measured and predicted phases of these elements, in the same method. Most of those were relaxed by a learned potential and then loosely by DFT, which in a few left the potential's cell as it was.", "In our tests the cohesive energies of 22 transition metals missed by 0.4 eV per atom on average, and a compound carries its elements' errors in proportion.", "The states at the Fermi level are averaged over about 0.1 eV.", "A label such as La1 counts that element's sites, in the structure's order.", "The formation energy is relative to double hcp La, fcc Rh and tetragonal In.", "Our list of phases has no other structure of this formula, so none was compared."], "caution": "Some of these results are doubtful; see the notes after them.", "values": {"formation_energy_eV_per_atom": -0.639, "energy_above_hull_meV_per_atom": 65, "cohesive_energy_eV_per_atom": 4.18, "band_gap_eV": 0.0, "states_at_fermi_level_per_eV_per_atom": 0.73, "unenhanced_sommerfeld_coefficient_mJ_per_K2_per_mol_of_atoms": 1.72, "density_g_per_cm3": 7.26, "volume_Å3_per_atom": 28.69, "magnetic_order": "ferromagnetic", "kind_of_order_is_decided_in_this_method": false, "net_moment_μB_per_formula_unit": 0.2, "dimensions_of_bonding": 3, "is_polar": false, "nearest_neighbours_Å": {"La–Rh": 3.09, "La–In": 3.43}, "neighbours": {"La1": "4 Rh at 3.09 Å, 5 La (1 at 3.46 and 4 at 3.62 Å) and 4 In at 3.52 Å", "La2": "8 In (4 at 3.43 and 4 at 3.45 Å) and 4 La at 3.62 Å [cuboctahedron]", "Rh": "8 La at 3.09 Å [cube]", "In1": "8 La at 3.45 Å and 4 In at 3.62 Å [cuboctahedron]", "In2": "8 La (4 at 3.43 and 4 at 3.52 Å) and 4 In at 3.62 Å"}, "shortest_distances_of_other_pairs_Å": {"Rh–Rh": 3.62}, "lowest_mixture_of_other_formulas": [{"formula": "La11Rh4In9", "space_group": "Cmmm", "share_of_atoms": 0.75, "formation_energy_eV_per_atom": -0.757, "structure_is_from": "Alexandria"}, {"formula": "La5In3", "space_group": "I4/mcm", "share_of_atoms": 0.25, "formation_energy_eV_per_atom": -0.547, "structure_is_by_analogy": true}], "energy_above_that_mixture_meV_per_atom": 65}, "structure": {"cell": {"a": 3.624, "c": 17.473}, "sites": [["La", "2g", 0, 0, 0.0989], ["La", "2g", 0, 0, 0.3676], ["Rh", "1c", 0.5, 0.5, 0], ["In", "1d", 0.5, 0.5, 0.5], ["In", "2h", 0.5, 0.5, 0.237]], "relaxed_in": "r²SCAN", "before_relaxation": {"source": "a calculated one from the Alexandria database", "space_group": "P4/mmm", "cell": {"a": 3.668, "c": 17.137}, "sites": [["La", "2g", 0, 0, 0.0992], ["La", "2g", 0, 0, 0.3673], ["Rh", "1c", 0.5, 0.5, 0], ["In", "1d", 0.5, 0.5, 0.5], ["In", "2h", 0.5, 0.5, 0.2379]]}}, "notes_on_the_results": {"notes": ["The magnetic order is undecided, since the lowest states are too close to rank with confidence. DFT often gives a metal weak moments that the real one lacks, so this one's may not be real."]}, "run_times": {"relaxation_and_ground_state": ["The learned potential PET-MAD, first guess at the structure, which DFT may not use (8 atoms): 9 s on 4 vCPUs (AMD EPYC).", "r²SCAN single point, 12 runs: from 10 s (8 atoms, 144 k-points, light settings) to 69 s (8 atoms, 392 k-points, spin-polarised) on 4 vCPUs (Intel Xeon), summing to 4.9 min.", "r²SCAN single point, 2 runs (16 atoms, spin-polarised, light settings): 25 s (72 k-points) and 27 s (98 k-points) on 16 vCPUs (Intel Xeon).", "r²SCAN relaxation, 2 runs (8 atoms, 256 k-points, spin-polarised, 5 steps): 24 to 28 s each on 16 vCPUs (Intel Xeon).", "r²SCAN single point with band energies (8 atoms, 392 k-points, bands at 124 k-points, spin-polarised): 39 s on 16 vCPUs (Intel Xeon).", "Together these used 58 vCPU-minutes."]}}